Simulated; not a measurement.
{"formula": "Mg2PdSn", "space_group": "P4/mmm", "property": "plasma frequency and Fermi velocity", "method": {"name": "r²SCAN", "program": "The DFT code and BoltzTraP2 26.3.1", "known_error": "In our tests on 28 metals, its plasma frequencies missed the measured ones by 13% in the median and were mostly too high, most of all in the magnets Fe and FeSn, at 1.7 and 2.6 times the measured."}, "notes": ["BoltzTraP2 interpolated the bands from 234 irreducible k-points. The sums over the Fermi surface are at 300 K, without spin–orbit coupling. The plasma frequency is Drude's, unscreened. All electrons are taken to have one mean free path λ, which isn't calculated. Correlations that make electrons heavier are left out."], "values": {"plasma_frequency_eV": 7.25, "rms_fermi_velocity_1e5_m_per_s": 11.1, "resistivity_times_mean_free_path_1e-16_ohm_m2": 11.4, "lowest_plasma_frequency_eV": 6.44, "highest_plasma_frequency_eV": 7.62, "resistivity_times_mean_free_path_along_best_axis_1e-16_ohm_m2": 10.6, "resistivity_times_mean_free_path_along_worst_axis_1e-16_ohm_m2": 13.4}, "structure": {"cell": {"a": 3.21, "c": 7.533}, "sites": [["Mg", "2g", 0, 0, 0.2043], ["Pd", "1c", 0.5, 0.5, 0], ["Sn", "1d", 0.5, 0.5, 0.5]], "relaxed_in": "r²SCAN", "starting_structure": "a calculated one from the Alexandria database"}, "ground_state": {"method": "r²SCAN", "program": "dft", "energy_above_hull_meV_per_atom": 68, "magnetic_order": "none"}, "notes_on_the_results": {"notes": ["The plasma frequency is 7.62 eV in the ab plane and 6.44 along c, with a root mean square of 7.25. On their own k-mesh, these sums have 0.32 states per eV and atom at the Fermi level.", "The resistivity times λ is 10.6 × 10⁻¹⁶ Ω m² in the ab plane and 13.4 along c, with a harmonic mean of 11.4."]}, "run_times": {"this_property": ["r²SCAN single point with band energies, 3 runs (4 atoms, 576 k-points): from 8 s (bands at 105 k-points) to 14 s (bands at 320 k-points) on 4 vCPUs (AMD EPYC), summing to 33 s.", "BoltzTraP2, band interpolation and Boltzmann transport, 2 runs (4 atoms): 7 s (3 bands, 105 irreducible k-points) and 9 s (4 bands, 234 irreducible k-points) on 4 vCPUs (AMD EPYC).", "Together these used 3.3 vCPU-minutes."]}}